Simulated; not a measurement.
{"formula": "MgV(CO3)2", "space_group": "R-3", "property": "infrared spectrum", "method": {"name": "r²SCAN+U (U = 1 eV on V), from the harmonic vibrations at Γ and the Born charges, with those charges from Berry phases, and with the electronic permittivity in HSE06", "program": "dft", "known_error": "In our tests of r²SCAN on 200 measured infrared and Raman lines of 41 crystals, half of the frequencies were within 1.6% and nine in ten within 7%, soft ones worst, but no intensity was compared with a measurement; none of those tests was on a magnet."}, "notes": ["In our tests HSE06's electronic permittivity was 5% below the measured one in MnO, and 7 to 25% below PBEsol+U's in four oxides.", "By symmetry, the optical modes are 4Ag + 4Eg, seen in Raman spectra alone; and 5Au + 5Eu, seen in infrared spectra alone.", "Only a few kinds of bond are examined in naming a mode's motion, so it may also stretch others.", "The magnetic order has less symmetry than the atoms, and the modes are averaged over its domains, so any splitting that it causes is left out.", "The lines are at their harmonic, transverse frequencies. Stability away from Γ wasn't calculated. Intensities are areas, averaged over directions and for a mole of the formula as it's written. A relative one has the largest as 100, and is null where symmetry forbids the line. Brackets give the direction of the field that is absorbed. Only the main shares of the kinetic energy are given.", "The remaining notes are on the crystal's structure and ground state.", "In our tests on oxides, the gap in r²SCAN with a U missed measured ones by 0.5 eV on average, and was about as often too wide as too narrow.", "r²SCAN+U can choose the wrong magnetic order, or give one to a crystal that really has none."], "values": {"infrared_active_lines": 10, "strongest_line_cm-1": 1427, "its_intensity_km_per_mol": 5664, "total_intensity_km_per_mol": 7481, "highest_polar_longitudinal_frequency_cm-1": 1590, "lines": [{"frequency_cm-1": 223, "symmetry": "Eu (⊥ c)", "relative_intensity": 1, "raman_active": false, "kinetic_energy": "O 84%", "motion": "turns CO₃ groups"}, {"frequency_cm-1": 225, "symmetry": "Au (∥ c)", "relative_intensity": 2, "raman_active": false, "kinetic_energy": "O 62%, V 31%"}, {"frequency_cm-1": 228, "symmetry": "Eg", "relative_intensity": null, "raman_active": true, "kinetic_energy": "O 83%, C 17%", "motion": "shifts CO₃ groups"}, {"frequency_cm-1": 295, "symmetry": "Eu (⊥ c)", "relative_intensity": 1, "raman_active": false, "kinetic_energy": "Mg 48%, V 44%"}, {"frequency_cm-1": 296, "symmetry": "Ag", "relative_intensity": null, "raman_active": true, "kinetic_energy": "O 90%"}, {"frequency_cm-1": 330, "symmetry": "Au (∥ c)", "relative_intensity": 0, "raman_active": false, "kinetic_energy": "Mg 55%, V 36%"}, {"frequency_cm-1": 339, "symmetry": "Eg", "relative_intensity": null, "raman_active": true, "kinetic_energy": "O 98%", "motion": "turns CO₃ groups"}, {"frequency_cm-1": 377, "symmetry": "Eu (⊥ c)", "relative_intensity": 18, "raman_active": false, "kinetic_energy": "O 41%, Mg 33%, V 20%", "motion": "stretches Mg–O and V–O"}, {"frequency_cm-1": 382, "symmetry": "Ag", "relative_intensity": null, "raman_active": true, "kinetic_energy": "O 86%", "motion": "stretches V–O and Mg–O"}, {"frequency_cm-1": 384, "symmetry": "Au (∥ c)", "relative_intensity": 5, "raman_active": false, "kinetic_energy": "O 58%, Mg 28%", "motion": "stretches Mg–O and V–O"}, {"frequency_cm-1": 735, "symmetry": "Eg", "relative_intensity": null, "raman_active": true, "kinetic_energy": "O 93%", "motion": "bends CO₃ groups"}, {"frequency_cm-1": 741, "symmetry": "Eu (⊥ c)", "relative_intensity": 1, "raman_active": false, "kinetic_energy": "O 92%", "motion": "bends CO₃ groups"}, {"frequency_cm-1": 851, "symmetry": "Au (∥ c)", "relative_intensity": 3, "raman_active": false, "kinetic_energy": "C 78%, O 22%", "motion": "bends CO₃ groups"}, {"frequency_cm-1": 856, "symmetry": "Ag", "relative_intensity": null, "raman_active": true, "kinetic_energy": "C 75%, O 25%", "motion": "bends CO₃ groups"}, {"frequency_cm-1": 1096, "symmetry": "Ag", "relative_intensity": null, "raman_active": true, "kinetic_energy": "O 100%", "motion": "stretches C–O symmetrically"}, {"frequency_cm-1": 1099, "symmetry": "Au (∥ c)", "relative_intensity": 0, "raman_active": false, "kinetic_energy": "O 100%", "motion": "stretches C–O symmetrically"}, {"frequency_cm-1": 1427, "symmetry": "Eu (⊥ c)", "relative_intensity": 100, "raman_active": false, "kinetic_energy": "C 73%, O 26%", "motion": "stretches C–O antisymmetrically"}, {"frequency_cm-1": 1456, "symmetry": "Eg", "relative_intensity": null, "raman_active": true, "kinetic_energy": "C 74%, O 26%", "motion": "stretches C–O antisymmetrically"}]}, "structure": {"cell": {"a": 4.689, "c": 15.048}, "sites": [["Mg", "3a", 0, 0, 0], ["V", "3b", 0, 0, 0.5], ["C", "6c", 0, 0, 0.2515], ["O", "18f", 0.0085, 0.2782, 0.7487]], "relaxed_in": "r²SCAN+U (U = 1 eV on V)", "starting_structure": "a calculated one from the Open Quantum Materials Database"}, "ground_state": {"method": "r²SCAN+U", "program": "dft", "energy_above_hull_meV_per_atom": 15, "magnetic_order": "antiferromagnetic"}, "notes_on_the_results": {"notes": ["The Born charges, as means over directions and each element's atoms, are 2.30 for Mg, 2.09 for V, 2.34 for C and −1.51 for O. A line's dipole needn't follow from the mean Born charges, since their principal values run from 0.49 to 3.26 for C and from −2.49 to −0.75 for O."]}, "run_times": {"this_property": ["r²SCAN+U finite-difference Γ-point phonons with their ground state (20 atoms, 72 k-points, spin-polarised): 4.4 min on 16 vCPUs (AMD EPYC).", "r²SCAN+U single point with Berry-phase polarisation, 31 runs (20 atoms, 120 k-points, spin-polarised): 13 to 62 s each on 16 vCPUs, summing to 17 min.", "HSE06 single point (20 atoms, 24 k-points, spin-polarised): 52 s on 16 vCPUs (Intel Xeon).", "HSE06 DFPT permittivity and Born charges with their ground state (20 atoms, 24 k-points, further k-points of its own for the field's response, spin-polarised): 2.7 min on 16 vCPUs (AMD EPYC).", "Together these used 6.7 vCPU-hours."]}}